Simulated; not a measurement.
{"formula": "Sr2Au6GaSi", "space_group": "R-3m", "property": "optical response and colour of a metal", "method": {"name": "r²SCAN", "program": "dft", "known_error": "In our tests on 21 metals, its reflectance near 633 nm missed the measured one by 4 percentage points in the median, but by 19 to 28 in copper, TiN and AuAl₂, and in an earlier test by 38 in VN."}, "notes": ["The spectrum is that of independent particles, without local fields or spin–orbit coupling. The free electrons' damping isn't calculated, but taken as 0.1 eV. The transitions between bands are smeared by 0.1 eV, and their lifetimes, which would smooth peaks and dips, are left out.", "A reflectance is a flat surface's at normal incidence, and the colour is that of its mirror reflection in daylight. They and ε are means over polarisations. The film is free-standing and has that mean ε, and the sunlight is AM1.5G. The sphere is far smaller than the wavelength, and a value for a range is a mean over photon energy.", "r²SCAN puts the filled d bands of Au too high, so any transitions from them begin too low, in a true metal by some tenths of an eV.", "The lowest plasmon is taken as the first energy at which ε₁ rises through zero with an ε₂ under 2, or under 5 if that zero is sharp. The strongest peak of energy loss can lie far higher. Over 8 eV ε₁ often grazes zero, so the plasmon can be many eV wide, and another zero could have counted. Its energy hasn't been tested against measurement."], "structure": {"cell": {"a": 6.74, "c": 17.364}, "sites": [["Sr", "6c", 0, 0, 0.2833], ["Au", "18h", 0.144, 0.856, 0.1093], ["Ga", "3a", 0, 0, 0], ["Si", "3b", 0, 0, 0.5]], "relaxed_in": "r²SCAN", "starting_structure": "a calculated one from the Alexandria database"}, "values": {"unscreened_plasma_energy_of_free_electrons_eV": 4.67, "least_unscreened_plasma_energy_over_polarisations_eV": 3.74, "polarisation_of_plasmon_and_onset": "across c", "lowest_plasmon_eV": 9.93, "interband_onset_eV": null, "reflectance_percent": {"450 nm": 50, "550 nm": 59, "633 nm": 64, "650 nm": 64}, "permittivity_at_633_nm": {"ε1": -8.9, "ε2": 14}, "interband_ε2": {"0.5 eV": 56, "0.75 eV": 43, "1 eV": 33, "1.25 eV": 24, "1.5 eV": 21, "2 eV": 13, "3 eV": 7.9, "5 eV": 4.0}, "plasmonic_quality_−ε1/ε2_at_633_nm": 0.63, "colour_CIELAB": {"L*": 82, "a*": 0, "b*": 8, "C*": 8}, "sunlight_absorbed_by_an_opaque_piece_percent": 35, "daylight_through_a_10_nm_film_percent": 34, "width_of_hyperbolic_range_eV": 0.0, "absorption_of_a_small_sphere_in_water_um2_per_um3": {"400 to 700 nm": 25, "700 to 1350 nm": 5.4}, "mean_interband_ε2_from_800_to_2500_nm": 33}, "ground_state": {"method": "r²SCAN", "program": "dft", "energy_above_hull_meV_per_atom": 76, "magnetic_order": "none"}, "notes_on_the_results": {"notes": ["The free electrons' plasma energy is 4.67 eV (5.1 across c and 3.7 along c). The plasmon is given for light polarised across c, where the crystal conducts best. That polarisation's ε₁ first rises through zero at 6.43 eV, but with an ε₂ of 3.3 that is too damped to count as a plasmon. With such a loss a zero counts only if its width is under a fifth of its energy, and this one's width is more than that energy. The lowest zero that is sharp, or has little loss, is the plasmon at 9.93 eV.", "For light polarised across c, the ε₂ of the transitions between bands is already over 1 at 0.3 eV, the lowest energy that is looked at, so no onset is given. A clear window, in which it stays under 1 just above the plasmon, is looked for only where the plasmon lies under 5 eV.", "The absorption of a small sphere of it in water has no strong, clear peak between 0.5 and 5 eV, but rises to 85 μm² per μm³ by 5 eV. The sphere's plasmon needs ε₁ near −3.5 and a small ε₂.", "From 5.10 eV to 6.43 eV, ε₁ is negative for one polarisation and positive for another, and that is the widest of several such stretches. But to count as hyperbolic it has to be larger in size than ε₂ in both, and no such range is 0.05 eV wide. Within that stretch it comes nearest at 5.91 eV, where ε is −0.40 + 3.7i across c and 0.41 + 3.6i along c."]}, "run_times": {"this_property": ["r²SCAN single point with independent-particle optics (10 atoms, 320 k-points, 153 bands, k·p interpolation between the k-points): 1.9 min on 4 vCPUs (AMD EPYC)."]}}